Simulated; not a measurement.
{"formula": "Tl2YScS4", "space_group": "P2/m", "property": "spin–orbit splittings at the band edges", "method": {"name": "r²SCAN with spin–orbit coupling", "program": "dft", "known_error": "In our tests on 11 semiconductors with no atom heavier than tellurium, r²SCAN's split-off energies were typically 5% under the measured ones (in Carrier and Wei, arXiv:cond-mat/0403409), while its gaps are usually too narrow, and its spin splittings have had only one test against measurement (Sakano et al., arXiv:1205.3005)."}, "notes": ["The bands, and so the gap, were made self-consistent with spin–orbit coupling, with no atom moved.", "The crystal has an inversion, which with time reversal keeps every level twofold, so no band's spins are split.", "Coordinates of k are in the reciprocal axes of the conventional cell.", "The remaining notes are on the crystal's structure and ground state.", "Without spin–orbit coupling, a narrow gap in r²SCAN+rVV10 of a compound of Sb, Te, Hg or Tl can be too wide as well as too narrow.", "With spin–orbit coupling a gap in r²SCAN+rVV10 is usually too narrow, so it needn't be nearer the real one than the gap without."], "values": {"r²SCAN_gap_without_the_coupling_eV": 1.22, "r²SCAN_gap_with_the_coupling_eV": 1.08, "valence_top_at": "zone-boundary point k = (0, 0, 0.5)", "conduction_bottom_at": "zone-boundary point k = (0.5, 0.5, −0.5)", "valence_spin_splitting_meV": 0, "valence_spin_splitting_coefficient_α_eV_Å": 0, "conduction_spin_splitting_meV": 0, "conduction_spin_splitting_coefficient_α_eV_Å": 0}, "structure": {"cell": {"a": 6.728, "b": 3.885, "c": 7.773, "beta": 106.73}, "sites": [["Tl", "1a", 0, 0, 0], ["Tl", "1e", 0.5, 0.5, 0], ["Y", "1f", 0, 0.5, 0.5], ["Sc", "1g", 0.5, 0, 0.5], ["S", "2m", 0.2446, 0, 0.6976], ["S", "2n", 0.2806, 0.5, 0.3074]], "relaxed_in": "r²SCAN+rVV10", "starting_structure": "a calculated one from the Alexandria database"}, "ground_state": {"method": "r²SCAN+rVV10", "program": "dft", "energy_above_hull_meV_per_atom": 13, "magnetic_order": "none"}, "notes_on_the_results": {"notes": ["Without the coupling, neither edge is a threefold level that lies clear of the other bands, so no split-off energy is given."]}, "run_times": {"this_property": ["r²SCAN single point, 2 runs (8 atoms): 12 s (50 k-points) and 18 s (200 k-points) on 4 vCPUs (Intel Xeon).", "r²SCAN single point with band energies, 2 runs (8 atoms, 50 k-points): 10 s (bands at 21 k-points) and 24 s (bands at 117 k-points) on 4 vCPUs (Intel Xeon).", "r²SCAN+SOC single point with band energies (8 atoms, 50 k-points, with a search for the band edges over many further k-points): 9 s on 16 vCPUs (Intel Xeon).", "Together these used 6.7 vCPU-minutes."]}}